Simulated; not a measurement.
{"formula": "LaAg2In2", "space_group": "I4/mmm", "property": "Bader charges", "method": {"name": "r²SCAN, with Bader's analysis of the density", "program": "our DFT code", "known_error": "In our tests on over 100 crystals, our DFT code's and VASP's mean charges of an element differed by 0.01 e in the median, and by about 0.3 e at most, in perchlorates, where our DFT code's match a calculation with all the electrons."}, "notes": ["A Bader charge is not an oxidation state: in a salt it's usually smaller, and in an alloy it also counts how the atoms share the space.", "Our own script averages the atoms' charges, and gives any maximum of the density on a bond between two like atoms of a non-metal or metalloid to those atoms.", "Electrons between the atoms, as in an electride, count as an atom's unless the density has a maximum there."], "values": {"mean_charges_e": {"La": 1.6, "Ag": -0.78, "In": -0.01}, "mean_basin_volumes_Å3": {"La": 25.1, "Ag": 24.5, "In": 24.0}}, "structure": {"cell": {"a": 4.497, "c": 12.08}, "sites": [["La", "2a", 0, 0, 0], ["Ag", "4e", 0, 0, 0.3897], ["In", "4d", 0, 0.5, 0.25]], "relaxed_in": "r²SCAN", "starting_structure": "a calculated one from the Alexandria database"}, "ground_state": {"method": "r²SCAN", "program": "our DFT code", "energy_above_hull_meV_per_atom": 36, "magnetic_order": "none"}, "run_times": {"this_property": ["Our DFT code, r²SCAN single point with Bader charges (5 atoms, 800 k-points): 17 s on 4 vCPUs (AMD EPYC)."]}}